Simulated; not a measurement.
{"material": "amorphous Si₃₅Sr₂₄Ti₂₂Al₁₉ oxide", "nominal_atomic_percent": {"Al": 7.13, "O": 62.48, "Si": 13.13, "Sr": 9.01, "Ti": 8.26}, "how_its_cells_were_made": "The learned potential PET-MAD-S 1.6 cooled 6 melts of about 99 atoms (starting temperature 3700 to 4400 K) at 80 to 97 K/ps, with its pressure corrected to DFT's, to 45% of their starting temperature, and then to 300 K in a few ps. VASP, in r²SCAN+rVV10 without spin, then relaxed each glass's atoms and volume at 0 K. Springs kept the hot anions from pairing. So fast a quench leaves more disorder than a real glass has, and the composition may really crystallise or unmix.", "cell": "Number 1 of 6. One cell's values scatter about the glass's.", "atoms_in_the_cell": {"Al": 8, "O": 63, "Si": 13, "Sr": 9, "Ti": 8}, "structure": {"method": "A learned potential's quench, last relaxed in r²SCAN+rVV10 by our DFT code.", "cubic_cell_side_angstrom": 11.169, "positions_angstrom": {"Al": [[1.67, 5.7, 10.97], [5.95, 2.76, 11.11], [10.44, 3.08, 7.02], [3.97, 10.66, 0.58], [5.19, 7.34, 5.85], [5.99, 10.06, 2.5], [2.16, 1.03, 4.02], [6.54, 7.42, 8.18]], "O": [[0.59, 1.05, 3.17], [1.73, 7.79, 3.01], [2.54, 10.5, 1.58], [5.29, 0.26, 5.97], [5.49, 1.48, 3.64], [9.27, 4.98, 3.96], [5.57, 4.33, 10.31], [4.79, 3.95, 3.91], [3.89, 6.38, 5.16], [7.03, 8.89, 7.34], [4.54, 9.13, 2.94], [1.35, 7.18, 7.75], [10.29, 2.96, 5.27], [9.27, 4.25, 1.13], [5.58, 11.07, 1.14], [8.98, 2.24, 7.52], [9.26, 10.89, 6.39], [10.8, 9.91, 4.23], [5.11, 2.91, 1.44], [0.96, 11.03, 7.2], [5.16, 10.17, 9.02], [10.48, 4.79, 7.61], [9.74, 8.41, 7.8], [1.46, 7.39, 10.58], [6.2, 7.11, 4.42], [6.86, 10.53, 4.02], [2.5, 10.48, 4.3], [8.0, 6.62, 8.63], [3.19, 2.98, 10.1], [7.68, 2.42, 11.06], [0.75, 4.66, 9.94], [4.06, 4.5, 8.13], [1.2, 5.63, 1.5], [10.22, 6.53, 9.71], [3.12, 1.26, 8.06], [6.49, 5.8, 2.43], [7.76, 4.35, 6.01], [0.53, 9.35, 9.29], [8.84, 6.76, 2.15], [7.0, 8.77, 1.86], [6.01, 6.33, 6.98], [4.61, 8.86, 6.48], [10.35, 2.06, 0.36], [5.36, 1.69, 9.77], [8.56, 8.4, 4.42], [9.18, 0.22, 3.23], [2.18, 1.7, 5.62], [9.35, 3.95, 9.76], [7.65, 3.27, 3.18], [7.14, 0.35, 7.87], [0.79, 2.5, 7.65], [5.36, 7.59, 9.43], [4.17, 8.98, 0.01], [9.82, 0.03, 9.14], [3.16, 0.41, 10.51], [3.35, 5.53, 10.62], [1.53, 5.25, 4.05], [2.97, 8.77, 8.82], [10.89, 10.21, 1.54], [7.56, 1.47, 5.47], [3.06, 2.13, 2.99], [3.63, 6.1, 2.44], [8.74, 8.65, 10.32]], "Si": [[6.25, 0.68, 4.77], [4.59, 2.63, 2.93], [1.76, 1.32, 7.12], [10.75, 10.98, 2.92], [4.0, 4.36, 9.71], [3.75, 1.55, 9.54], [8.28, 0.94, 6.93], [9.16, 7.66, 9.15], [9.19, 3.07, 11.16], [1.51, 8.04, 9.1], [10.52, 4.98, 9.24], [4.37, 8.87, 9.6], [2.0, 6.18, 2.85]], "Sr": [[0.65, 0.33, 10.9], [2.22, 5.02, 6.57], [10.54, 7.93, 0.87], [7.51, 10.95, 10.31], [8.88, 6.52, 6.1], [6.58, 4.08, 8.0], [0.15, 3.54, 2.83], [2.23, 9.05, 6.26], [5.23, 6.69, 0.53]], "Ti": [[5.77, 10.16, 7.27], [7.52, 7.56, 3.05], [10.55, 10.17, 8.02], [4.9, 5.73, 3.72], [9.02, 10.15, 4.6], [8.53, 3.38, 4.81], [2.78, 9.36, 2.91], [8.21, 4.86, 2.47]]}}, "density": {"method": "The volume that VASP's r²SCAN+rVV10 gave after the learned potential's quench.", "known_error": "It was 4% from the measured density (root mean square) in 45 oxide glasses and dense films.", "g_per_cm3": 3.29}, "thermal_conductivity": {"method": "Calculated by the harmonic theory of Allen and Feldman, in r²SCAN+rVV10 without spin, by our plane-wave PAW DFT code. That relaxed the cell's atoms again at its volume, to 0.003 eV/Å, and found its force constants by perturbation theory, at 500 eV and Γ. They were interpolated to 4×4×4 wavevectors, with the long-ranged forces of the Born charges. A mode's diffusivity sums its couplings to the others by the heat flux, and we gave that sum's delta function a Gaussian's standard deviation of 1.3 meV, which is four spacings of the lower half of the modes. The modes have Bose–Einstein statistics, and the structure is frozen at every temperature. Anharmonicity, the long free paths of sound waves, any electrons' heat and a film's interfaces are left out.", "known_error": "It usually reads low, and it failed its check on films. For about 55 bulk oxide glasses at room temperature, it gave a median 0.8 of the measured value, and 0.65 to 1.1 for eight in ten. About a quarter of those were measured as diffusivities, which we multiplied by our own heat capacities. For 19 oxide and nitride films the median was 0.8 too, but that range was 0.5 to 1.6, and it predicted the changes between one laboratory's films no better than assuming none. In–Zn and In–Ga–Zn oxides read 0.45 to 0.75, and no oxide of Hf or Zr could be checked. Other temperatures are nearly unchecked, and the cold values can be much lower still, as Si₃N₄'s was at 100 K.", "cautions": ["Some of these results are doubtful; see the notes after them."], "at_300_k_w_per_m_k": 0.781, "along_x_y_and_z_at_300_k_w_per_m_k": [0.797, 0.745, 0.8], "by_temperature_w_per_m_k": {"100 K": 0.428, "150 K": 0.568, "200 K": 0.663, "250 K": 0.73, "300 K": 0.781, "400 K": 0.847, "500 K": 0.888, "600 K": 0.913}, "notes_on_the_results": {"cautions": ["In this cell, some interpolated modes away from Γ are imaginary, and are left out."]}}, "dielectric_response": {"method": "Perturbation theory in r²SCAN+rVV10 by our DFT code, on a shifted 2×2×2 mesh, with the ions' part from the harmonic modes at Γ. One soft mode can dominate that part in a cell.", "known_error": "These weren't themselves checked against measurements. In 356 oxide cells both constants were a median 2% above those of a method in VASP, whose static constant erred by about 25% against measured oxides. That one was 1.6 to 1.8 times too high for five of nine films with much La or Zr, and only 0.4 to 0.6 of the four highest measured constants, those of Nb₂O₅, SrTa₂O₆, LaLuO₃ and a bismuth borate.", "electronic_dielectric_constant": 2.91, "static_dielectric_constant": 10.6, "mean_born_charges_e": {"Al": 2.69, "O": -1.84, "Si": 3.23, "Sr": 2.54, "Ti": 3.68}}, "run_times": ["r²SCAN+rVV10 relaxation, perturbation theory with a field and Allen–Feldman sums in our DFT code (101 atoms): 505 s on 16 vCPUs (AMD EPYC)."]}